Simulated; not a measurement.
{"formula": "Np3O8", "space_group": "Cmmm", "property": "Bader charges", "method": {"name": "r²SCAN+U (U = 1 eV on Np), with Bader's analysis of the density", "program": "our DFT code", "known_error": "In our tests on over 100 crystals, our DFT code's and VASP's mean charges of an element differed by 0.01 e in the median, and by about 0.3 e at most, in perchlorates, where our DFT code's match a calculation with all the electrons."}, "notes": ["Sites are numbered by element in the order of the structure's list, and are given only where an element's atoms differ by 0.05 e or more.", "A Bader charge is not an oxidation state: in a salt it's usually smaller, and in an alloy it also counts how the atoms share the space.", "Our own script averages the atoms' charges, and gives any maximum of the density on a bond between two like atoms of a non-metal or metalloid to those atoms.", "The values leave out spin–orbit coupling.", "The remaining notes are on the crystal's structure and ground state.", "The ground state's moments on neptunium are the spins alone, without the orbital moments that spin–orbit coupling brings. The real moments on neptunium, and their order, may be quite different, or they may vanish.", "With spin–orbit coupling a gap in r²SCAN+U is usually too narrow, so it needn't be nearer the real one than the gap without.", "r²SCAN+U can choose the wrong magnetic order, or give one to a crystal that really has none."], "caution": "The crystal's structure or ground state is in some doubt; see the notes after the results.", "structure": {"cell": {"a": 7.161, "b": 11.274, "c": 4.11}, "sites": [["Np", "2a", 0, 0, 0], ["Np", "4i", 0, 0.3165, 0], ["O", "2b", 0.5, 0, 0], ["O", "2d", 0, 0, 0.5], ["O", "4j", 0, 0.3145, 0.5], ["O", "8p", 0.1798, 0.1432, 0]], "relaxed_in": "r²SCAN+U (U = 1 eV on Np)", "starting_structure": "a calculated one, made by putting other elements into a structure from the Materials Project or the Crystallography Open Database and relaxing it with the learned potential PET-OMat"}, "values": {"mean_charges_e": {"Np": 2.84, "O": -1.07}, "charges_of_unlike_sites_e": {"Np1": 2.89, "Np2": 2.82, "O1": -1.07, "O2": -1.01, "O3": -1.03, "O4": -1.09}, "mean_basin_volumes_Å3": {"Np": 14.7, "O": 15.2}}, "ground_state": {"method": "r²SCAN+U", "program": "our DFT code", "energy_above_hull_meV_per_atom": 42, "magnetic_order": "antiferromagnetic"}, "notes_on_the_results": {"notes": ["The remaining notes are on the crystal's structure and ground state.", "Another structure of this formula, one built by analogy in space group Cmcm, lies 8 meV per atom below the crystal.", "An order of the f orbitals shifts atoms by up to 0.03 Å, which is averaged out in the structure that is given."]}, "run_times": {"this_property": ["Our DFT code, r²SCAN+U single point with Bader charges (22 atoms, 128 k-points, spin-polarised): 68 s on 16 vCPUs (Intel Xeon)."]}}